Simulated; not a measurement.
{"material": "amorphous SiO₂/largely crystalline HfO₂ with an oxide layer of 50% Mg and 50% Rb", "family": "dipole layers between amorphous silica and largely crystalline hafnia", "design": {"dopant": "Rb", "codopant": "Mg", "share": 50}, "added_cations_1e14_per_cm2": {"Mg": 3.63, "Rb": 3.63}, "method": "Learned potentials made this structure. NEP89 quenched the two films, and PET-MAD relaxed them, and then, with every mass set to 25 u, melted the middle of the stack at 5000 K, held it at 3200 K for 4.5 ps, cooled it to 1400 K in 9 ps and then to 100 K, and relaxed it. r²SCAN at 500 eV (PAW, Γ point, dipole correction) then relaxed it for up to 12 steps, towards 0.12 eV/Å. Atoms tagged 0 stayed where the potentials put them, and those tagged 2 moved as one body. The undoped stacks' and crystalline oxides' values were calculated beforehand in the DFT code, with the same PAW files. A threshold shift is the vacuum step of a blank, which is the same stack with a layer of HfO₂, less this stack's.", "check_against_measurements": "This method missed its check: for six elements, differences between mean shifts were 0.32 V off, where 0.25 was allowed and predicting no change gives 0.44. That supports a large change's direction, and not its size. The other quantities are unchecked. No measured shift was compared for Rb.", "limits": "There is no silicon channel, gate metal or fixed charge, and the layer was put at the interface by hand. The potentials have no explicit long-range electrostatics. PET-MAD's energies favour large dipoles more than r²SCAN's do, so it probably exaggerates differences between layers. The slab's free faces can set its gap. The melt's height is fixed by an assumed volume for each oxide, which the added thickness mostly repeats.", "note": "This is one small glass. Its step scatters from glass to glass by 0.6 to 1.2 V, depending on the layer, so only the mean of many is a prediction. A state's shares are as the DFT code divides it among the atoms, and another division would give other shares.", "zero_of_the_shifts": "The blank only adds HfO₂ to HfO₂, which should shift nothing, yet its vacuum step lies 0.26 ± 0.05 V from that of the stack with no layer, for an unknown cause. So the zero of these shifts is unsure by about that much, and those from the blank were mostly more negative than the measured ones.", "threshold_shift_of_all_cells_V": {"mean": -1.329, "standard_error": 0.092, "cells": 126, "mean_from_the_stack_with_no_layer": -1.071}, "r2SCAN": {"vacuum_step_hafnia_less_silica_eV": -0.248, "slab_gap_eV": 4.105, "highest_filled_state_shares": {"O": 0.95, "Si": 0.0, "Hf": 0.05, "Mg": 0.0, "Rb": 0.0}, "lowest_empty_state_shares": {"O": 0.59, "Si": 0.06, "Hf": 0.08, "Mg": 0.11, "Rb": 0.16}, "threshold_shift_V": -0.807, "largest_force_left_eV_per_angstrom": 0.359, "dopants": {"Mg": {"effective_coordination_number": 4.43, "oxygen_bond_angstrom": 2.022, "share_of_its_oxygens_on_Si": 0.27, "share_of_its_oxygens_on_Hf": 0.8}, "Rb": {"effective_coordination_number": 5.43, "oxygen_bond_angstrom": 2.922, "share_of_its_oxygens_on_Si": 0.48, "share_of_its_oxygens_on_Hf": 0.57}}, "Si_O_Si_bridges": 47, "oxygens_on_one_Si": 3, "O_O_bonds": 0}, "structure_from_the_learned_potentials": {"cell_angstrom": [10.5, 10.5, 29.0], "elements": "O Si O O O Si Si Si Si O O Si O O Si O O Si O O O Si O O O O O Si Si Si O O O O O Si O Si O Si O O O Si Si O O O Si Si O O Si O Si O O O O O O Si O O Si O O O O O O Si Hf O O Hf O Hf O Hf O O Hf O Hf O O O O O Hf Hf Hf O O Hf O O O Hf O Hf O Hf O O O O Hf Hf Hf Hf O Hf O O O Hf O O O O O Hf O Hf O O O O Hf O O O O Hf O O O O O Hf O O Mg Rb Rb Rb Rb Mg O O Mg Mg O O O O", "tags": "00010110100001111010110111100011010001011100000110011110100001100101011122221121112222111111222122112222111122111222211221212211111221112122221111111111111111", "positions_angstrom": [[9.705, 2.914, 5.387], [5.353, 4.503, 6.798], [2.316, 9.972, 5.911], [6.135, 3.707, 10.703], [0.91, 6.389, 7.727], [9.168, 6.278, 12.135], [4.987, 0.423, 12.954], [0.956, 6.766, 6.128], [1.585, 7.138, 11.736], [6.154, 0.969, 7.993], [7.594, 1.298, 5.825], [10.492, 2.656, 8.537], [0.578, 3.699, 7.441], [7.49, 8.62, 10.391], [4.896, 2.705, 11.013], [1.501, 7.257, 10.125], [2.195, 10.092, 10.26], [9.18, 1.547, 6.163], [5.462, 10.065, 10.066], [6.654, 5.392, 6.418], [1.101, 3.739, 11.829], [2.105, 10.049, 11.882], [1.204, 1.643, 8.915], [0.829, 0.328, 12.415], [8.134, 6.966, 13.143], [5.454, 1.798, 12.212], [9.152, 4.629, 12.193], [7.882, 5.614, 7.424], [3.874, 9.891, 6.448], [2.011, 6.292, 8.913], [0.191, 6.777, 12.466], [6.373, 6.262, 10.068], [5.508, 2.968, 6.28], [2.608, 5.896, 12.062], [10.183, 0.298, 5.814], [0.75, 9.684, 6.377], [4.953, 0.424, 5.745], [7.698, 7.187, 9.726], [9.308, 1.839, 7.762], [2.392, 4.491, 11.242], [10.111, 10.488, 10.264], [3.691, 3.615, 11.575], [0.666, 5.363, 5.305], [6.073, 1.426, 6.427], [3.725, 6.947, 6.61], [9.153, 5.271, 6.579], [5.13, 4.514, 8.419], [2.24, 4.85, 9.655], [10.028, 3.439, 11.495], [10.303, 4.247, 6.12], [4.221, 5.457, 6.153], [9.921, 3.365, 9.877], [0.937, 0.083, 9.352], [7.89, 0.646, 11.013], [6.316, 4.74, 9.495], [3.804, 10.355, 8.012], [9.566, 2.079, 12.2], [2.442, 7.147, 5.674], [4.506, 8.368, 6.373], [0.769, 9.697, 8.01], [0.193, 8.203, 5.911], [6.83, 9.991, 10.915], [6.1, 9.766, 12.436], [7.91, 7.113, 8.074], [4.909, 0.551, 8.962], [2.149, 8.481, 12.398], [7.689, 4.542, 8.645], [4.376, 1.879, 9.734], [3.37, 6.848, 8.207], [3.483, 0.128, 12.489], [8.957, 6.578, 10.534], [9.548, 0.442, 11.777], [0.961, 6.495, 23.257], [0.952, 2.493, 21.689], [0.96, 5.018, 21.873], [4.459, 1.241, 23.269], [8.382, 0.705, 18.634], [7.82, 2.541, 19.481], [2.71, 5.344, 23.689], [1.065, 2.343, 19.49], [4.195, 3.372, 17.916], [1.194, 8.798, 17.958], [6.208, 3.904, 22.163], [6.211, 0.092, 23.695], [0.957, 1.238, 23.268], [7.957, 10.271, 21.874], [6.038, 0.728, 16.949], [2.896, 8.932, 19.997], [3.294, 0.438, 16.551], [1.044, 6.098, 18.107], [8.051, 7.64, 16.142], [9.858, 9.712, 18.114], [7.959, 6.494, 23.259], [4.455, 7.742, 21.681], [0.959, 10.273, 21.867], [9.845, 4.964, 17.904], [2.707, 2.534, 23.643], [7.954, 2.494, 21.683], [6.161, 3.682, 20.02], [2.682, 10.101, 18.252], [6.211, 7.784, 23.637], [7.958, 1.242, 23.267], [4.46, 10.269, 21.88], [2.709, 3.902, 22.167], [9.718, 3.236, 19.914], [2.891, 1.179, 19.513], [0.668, 0.771, 18.312], [6.716, 8.734, 15.142], [6.208, 9.156, 22.164], [9.708, 9.158, 22.153], [6.534, 10.196, 18.495], [4.48, 2.434, 19.647], [6.07, 1.193, 19.703], [4.459, 6.489, 23.264], [2.702, 7.787, 23.634], [9.701, 2.538, 23.645], [7.954, 7.744, 21.674], [2.682, 5.009, 18.441], [2.672, 3.658, 20.052], [9.71, 5.349, 23.687], [4.458, 5.018, 21.874], [1.02, 3.583, 17.918], [9.709, 7.789, 23.624], [4.508, 7.517, 19.428], [4.455, 2.49, 21.684], [2.707, 9.155, 22.159], [4.19, 6.038, 17.641], [6.68, 6.226, 16.337], [9.404, 6.073, 16.349], [6.204, 8.851, 20.086], [7.855, 7.363, 19.699], [9.71, 0.094, 23.685], [6.209, 5.342, 23.687], [9.636, 8.786, 19.926], [6.209, 6.351, 19.269], [5.927, 4.777, 17.36], [2.704, 0.092, 23.688], [5.631, 3.662, 15.785], [7.958, 5.021, 21.872], [0.961, 7.743, 21.67], [6.206, 2.535, 23.638], [9.707, 3.906, 22.168], [7.88, 3.822, 17.908], [2.924, 6.338, 19.878], [5.117, 9.799, 15.939], [0.937, 1.016, 15.044], [7.64, 2.011, 14.566], [5.625, 5.554, 13.679], [1.2, 7.432, 15.486], [1.232, 7.542, 19.632], [9.542, 9.132, 16.234], [9.011, 10.02, 12.98], [7.608, 8.849, 13.42], [4.68, 1.974, 16.221], [5.072, 0.655, 14.506], [7.8, 8.521, 17.985], [4.635, 9.047, 17.947], [9.204, 6.002, 19.408]]}, "structure_after_r2SCAN": {"cell_angstrom": [10.5, 10.5, 29.0], "elements": "O Si O O O Si Si Si Si O O Si O O Si O O Si O O O Si O O O O O Si Si Si O O O O O Si O Si O Si O O O Si Si O O O Si Si O O Si O Si O O O O O O Si O O Si O O O O O O Si Hf O O Hf O Hf O Hf O O Hf O Hf O O O O O Hf Hf Hf O O Hf O O O Hf O Hf O Hf O O O O Hf Hf Hf Hf O Hf O O O Hf O O O O O Hf O Hf O O O O Hf O O O O Hf O O O O O Hf O O Mg Rb Rb Rb Rb Mg O O Mg Mg O O O O", "tags": "00010110100001111010110111100011010001011100000110011110100001100101011122221121112222111111222122112222111122111222211221212211111221112122221111111111111111", "positions_angstrom": [[9.705, 2.914, 5.387], [5.353, 4.503, 6.798], [2.316, 9.972, 5.911], [6.159, 3.608, 10.672], [0.91, 6.389, 7.727], [9.239, 6.19, 12.17], [5.094, 0.271, 12.949], [0.956, 6.766, 6.128], [1.623, 7.11, 11.718], [6.154, 0.969, 7.993], [7.594, 1.298, 5.825], [10.492, 2.656, 8.537], [0.578, 3.699, 7.441], [7.511, 8.594, 10.302], [4.907, 2.628, 11.033], [1.491, 7.249, 10.115], [2.257, 10.1, 10.244], [9.18, 1.547, 6.163], [5.497, 10.087, 10.072], [6.654, 5.392, 6.418], [1.144, 3.69, 11.787], [2.174, 10.02, 11.87], [1.204, 1.643, 8.915], [0.889, 0.297, 12.379], [8.277, 6.801, 13.328], [5.452, 1.702, 12.233], [9.202, 4.56, 12.2], [7.882, 5.614, 7.424], [3.874, 9.891, 6.448], [2.011, 6.292, 8.913], [0.244, 6.72, 12.454], [6.386, 6.208, 10.093], [5.508, 2.968, 6.28], [2.634, 5.864, 12.035], [10.183, 0.298, 5.814], [0.75, 9.684, 6.377], [4.953, 0.424, 5.745], [7.705, 7.138, 9.728], [9.308, 1.839, 7.762], [2.43, 4.461, 11.217], [10.151, 10.433, 10.252], [3.733, 3.592, 11.574], [0.666, 5.363, 5.305], [6.073, 1.426, 6.427], [3.725, 6.947, 6.61], [9.153, 5.271, 6.579], [5.13, 4.514, 8.419], [2.262, 4.842, 9.635], [10.069, 3.37, 11.495], [10.303, 4.247, 6.12], [4.221, 5.457, 6.153], [9.923, 3.359, 9.875], [0.976, 0.074, 9.352], [7.939, 0.601, 10.998], [6.317, 4.693, 9.502], [3.804, 10.355, 8.012], [9.616, 2.009, 12.182], [2.442, 7.147, 5.674], [4.506, 8.368, 6.373], [0.769, 9.697, 8.01], [0.193, 8.203, 5.911], [6.886, 9.944, 10.886], [6.197, 9.631, 12.395], [7.91, 7.113, 8.074], [4.909, 0.551, 8.962], [2.19, 8.449, 12.364], [7.689, 4.542, 8.645], [4.346, 1.857, 9.738], [3.37, 6.848, 8.207], [3.558, 0.046, 12.526], [8.929, 6.554, 10.61], [9.591, 0.384, 11.758], [1.376, 5.417, 22.879], [1.367, 1.415, 21.311], [1.375, 3.94, 21.496], [4.874, 0.163, 22.892], [8.646, -0.192, 17.969], [8.249, 1.518, 19.118], [3.125, 4.266, 23.312], [1.484, 1.361, 19.151], [4.569, 2.567, 17.622], [1.447, 7.768, 17.685], [6.623, 2.826, 21.785], [6.626, -0.985, 23.318], [1.372, 0.16, 22.891], [8.372, 9.194, 21.497], [5.716, 0.166, 17.281], [3.265, 7.864, 19.622], [3.316, -0.839, 16.08], [1.496, 5.119, 17.659], [8.385, 6.856, 15.698], [10.159, 8.738, 17.766], [8.374, 5.416, 22.882], [4.87, 6.664, 21.304], [1.374, 9.195, 21.49], [10.252, 4.06, 17.529], [3.122, 1.457, 23.266], [8.369, 1.416, 21.306], [6.569, 2.623, 19.561], [2.945, 9.068, 17.929], [6.626, 6.706, 23.259], [8.373, 0.165, 22.89], [4.875, 9.191, 21.503], [3.124, 2.825, 21.79], [10.121, 2.205, 19.577], [3.288, 0.175, 19.101], [0.99, -0.237, 18.044], [6.995, 8.417, 15.305], [6.623, 8.078, 21.787], [10.123, 8.081, 21.776], [6.818, 9.207, 18.186], [4.997, 1.271, 19.174], [6.652, 0.07, 19.631], [4.874, 5.411, 22.887], [3.117, 6.709, 23.257], [10.116, 1.461, 23.268], [8.369, 6.666, 21.297], [3.088, 4.02, 18.149], [3.09, 2.606, 19.686], [10.125, 4.271, 23.31], [4.873, 3.94, 21.496], [1.389, 2.597, 17.554], [10.124, 6.712, 23.247], [4.873, 6.519, 19.088], [4.87, 1.412, 21.306], [3.122, 8.077, 21.782], [4.581, 5.183, 17.399], [6.996, 5.495, 16.044], [9.706, 5.256, 16.057], [6.616, 7.829, 19.698], [8.308, 6.389, 19.317], [10.125, -0.983, 23.307], [6.624, 4.265, 23.31], [9.963, 7.846, 19.602], [6.653, 5.346, 18.946], [6.369, 4.013, 17.17], [3.119, -0.986, 23.31], [6.094, 2.938, 15.552], [8.373, 3.944, 21.494], [1.376, 6.666, 21.293], [6.621, 1.457, 23.261], [10.122, 2.828, 21.791], [8.349, 2.917, 17.558], [3.293, 5.308, 19.598], [5.189, 9.171, 15.792], [1.024, 0.178, 15.092], [8.14, 1.24, 15.118], [6.166, 4.662, 13.518], [1.644, 6.579, 15.257], [1.586, 6.48, 19.283], [9.911, 8.27, 15.831], [9.083, 9.909, 12.935], [7.704, 8.763, 13.53], [4.94, 1.456, 16.025], [5.322, 0.278, 14.503], [8.221, 7.598, 17.65], [4.984, 8.129, 17.656], [9.727, 5.069, 19.091]]}, "run_times": ["melt and quench of 2 cells with the learned potential PET-MAD, 64 runs (158 atoms): 4,064 to 5,571 s each on 4 vCPUs (AMD EPYC).", "r²SCAN relaxation, 126 runs (158 atoms): 115 to 1,168 s each on 16 vCPUs (AMD EPYC, Intel Xeon).", "HSE06 single point, 4 runs (158 atoms): 514 to 966 s each on 16 vCPUs (AMD EPYC, Intel Xeon)."]}